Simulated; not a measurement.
{"formula": "LiGaTe2", "space_group": "I-42d", "property": "the gap in a hybrid made for molecules, with unscreened exchange at long range", "method": {"name": "a long-range corrected hybrid, starting from the crystal as relaxed in r²SCAN+rVV10", "program": "dft", "settings": {"hybrid": "CAM-B3LYP"}, "run_in": "CAM-B3LYP", "as_run": ["The DFT code calculated the crystal as relaxed in r²SCAN+rVV10, with no atom moved, in CAM-B3LYP, which has 19% exact exchange at short range and 65% at long range, with parameters fitted to molecules."], "in_general": "CAM-B3LYP (Yanai et al., 2004) and LC-ωPBE (Vydrov and Scuseria, 2006) lack a crystal's screening. Spin–orbit coupling and zero-point motion are left out. Allowing for those, in our tests CAM-B3LYP's gaps were 1 to 3 eV too wide in semiconductors and main-group oxides, and LC-ωPBE's 4 to 5, reaching 5 and 7 with partly filled d shells. CAM-B3LYP was within about 1 eV in alkali halides and alkaline-earth fluorides. The DFT code gives the levels and the moments. Our own scripts find the band edges, taking levels between the k-mesh's points from a like hybrid of shorter range.", "caveats": ["Spin–orbit coupling, which is left out, may narrow this gap. In our tests on 257 tellurides, pooled over methods from PBE and r²SCAN to hybrids and G₀W₀, it took 0.2 eV off the gap in the median, and up to 0.6."]}, "notes": ["The DFT code calculated the crystal as relaxed in r²SCAN+rVV10, with no atom moved, in CAM-B3LYP, which has 19% exact exchange at short range and 65% at long range, with parameters fitted to molecules."], "values": {"band_gap_by_CAM-B3LYP_in_eV": 5.02}, "structure": {"cell": {"a": 6.335, "c": 11.754}, "sites": [["Li", "4a", 0, 0, 0], ["Ga", "4b", 0, 0, 0.5], ["Te", "8d", 0.2654, 0.25, 0.125]], "relaxed_in": "r²SCAN+rVV10", "starting_structure": "a calculated one from the Materials Project"}, "notes_on_the_results": {"notes": ["Band gap (CAM-B3LYP): 5.02 eV, indirect, from Γ to the zone-boundary point k = (0, 0, 1). The least direct gap is 5.07 eV, at Γ. Spin–orbit coupling, which is left out, may narrow this gap. In our tests on 257 tellurides, pooled over methods from PBE and r²SCAN to hybrids and G₀W₀, it took 0.2 eV off the gap in the median, and up to 0.6. r²SCAN+rVV10's own gap is 2.02 eV, and its least direct gap is 2.23 eV. Here k is in the reciprocal axes of the conventional cell."]}, "run_times": {"this_calculation": ["CAM-B3LYP single point (8 atoms, 75 k-points): 69 s on 16 vCPUs (AMD EPYC).", "The DFT code, double-range-separated hybrid single point with band energies (8 atoms, 75 k-points, bands at 4 k-points): 1.9 min on 16 vCPUs (AMD EPYC).", "Together these used 48 vCPU-minutes."]}}